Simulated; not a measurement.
{"formula": "CaCo9Si4", "space_group": "I4/mcm", "property": "electric field gradients and quadrupole couplings", "method": {"name": "r²SCAN", "program": "dft", "known_error": "In our tests on 74 crystals, none a known magnet or with a U, 83 quadrupole couplings lay typically 10% from the measured ones, but small ones can be far off, and in four salts with nearly degenerate d orbitals Fe's Mössbauer splittings were mostly 1.6 to 3 times too large."}, "notes": ["The gradients are for atoms at rest. Vzz is the tensor's principal value of largest size. A coupling is the size of eQVzz/h, for the isotope's tabulated quadrupole moment Q (Stone, IAEA, INDC(NDS)-0833, 2021). A site's number counts its element's sites in the structure's order.", "The gradients are those of the magnetic state, whose order, uneven filling of the orbitals or slight distortion can give a site a gradient or an asymmetry that the structure's symmetry forbids. Where it makes a site's atoms differ, the largest is given. An NQR line leaves out the hyperfine field of that order, which would split it.", "The remaining notes are on the crystal's structure and ground state.", "r²SCAN puts the magnetic metals Cr, Fe and Co too low in energy beside many of their compounds, so one that has been made can seem unstable, most of all where that element is among its competing phases.", "r²SCAN can give a metal moments that are too large, or that the real one lacks, and can choose the wrong order."], "caution": "Some of these results are doubtful; see the notes after them.", "values": {"sites": {"Ca": {"Vzz_1e21_V_per_m2": 0.91, "asymmetry": 0.0, "isotope": "43Ca", "quadrupole_coupling_size_MHz": 0.9, "highest_NQR_line_MHz": 0.193}, "Co1": {"Vzz_1e21_V_per_m2": -4.12, "asymmetry": 0.25, "Vzz_axis": "at right angles to c", "isotope": "59Co", "quadrupole_coupling_size_MHz": 41.8, "highest_NQR_line_MHz": 8.91}, "Co2": {"Vzz_1e21_V_per_m2": -2.94, "asymmetry": 0.26, "Vzz_axis": "at right angles to c", "isotope": "59Co", "quadrupole_coupling_size_MHz": 29.8, "highest_NQR_line_MHz": 6.34}, "Co3": {"Vzz_1e21_V_per_m2": 4.83, "asymmetry": 0.18, "Vzz_axis": "at 28° to its shortest bond (to Si)", "isotope": "59Co", "quadrupole_coupling_size_MHz": 49.0, "highest_NQR_line_MHz": 10.5}, "Si": {"Vzz_1e21_V_per_m2": -2.19, "asymmetry": 0.88}}}, "structure": {"cell": {"a": 7.643, "c": 11.574}, "sites": [["Ca", "4a", 0, 0, 0.25], ["Co", "4d", 0, 0.5, 0], ["Co", "16k", 0.0688, 0.1962, 0], ["Co", "16l", 0.1296, 0.6296, 0.3199], ["Si", "16l", 0.1667, 0.6667, 0.1251]], "relaxed_in": "r²SCAN", "starting_structure": "a calculated one from the Alexandria database"}, "ground_state": {"method": "r²SCAN", "program": "dft", "energy_above_hull_meV_per_atom": 10, "magnetic_order": "ferromagnetic"}, "notes_on_the_results": {"notes": ["By Löwdin's projections, Co1's d orbitals hold 7.94 electrons, and dxy + dx²−y² − (dxz + dyz)/2 − dz² is −0.24, with z along the axis of Vzz; Co2's d orbitals hold 7.81 electrons, and dxy + dx²−y² − (dxz + dyz)/2 − dz² is −0.02, with z along the axis of Vzz; Co3's d orbitals hold 7.99 electrons, and dxy + dx²−y² − (dxz + dyz)/2 − dz² is +0.11, with z along the axis of Vzz. These counts move charge from anions to cations, so they compare only between sites with like neighbours, and to about 0.03 electron. A positive imbalance makes Vzz more positive, but uneven p orbitals, which aren't counted, often outweigh it.", "At Ca and Si, a coarser mesh of k-points may change the gradient by up to a quarter, or by 0.04 × 10²¹ V/m² where it is small.", "Where the asymmetry is near 1, Vzz's sign and axis say little."]}, "run_times": {"this_property": ["r²SCAN single point with electric field gradients, 2 runs (28 atoms, spin-polarised): 85 s (200 k-points) and 2.4 min (7×7×7 k-mesh) on 16 vCPUs (Intel Xeon).", "r²SCAN single point (28 atoms, 400 k-points, spin-polarised): 2.7 min on 16 vCPUs (Intel Xeon).", "Together these used 1.7 vCPU-hours."]}}